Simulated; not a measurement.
{"formula": "C8H10N4Se2", "space_group": "C2/c", "property": "effective masses", "method": {"name": "r²SCAN+rVV10 without spin–orbit coupling or phonons, as the bare bands' conductivity masses, averaged over each edge's carriers at 300 K", "program": "The DFT code and BoltzTraP2 26.3.1", "known_error": "We have no test on crystals of molecules, whose masses depend strongly on the functional, and whose real carriers often hop as small polarons."}, "notes": ["A carrier's mass is the harmonic mean over directions.", "The distance to the next band is the least at one k-point, among the states within 0.1 eV of the edge.", "The remaining notes are on the crystal's structure and ground state.", "In a crystal of molecules, the gap in r²SCAN+rVV10 was typically 35 to 45% narrower than by G₀W₀ in our tests."], "structure": {"cell": {"a": 12.099, "b": 7.475, "c": 11.285, "beta": 98.14}, "sites": [["C", "8f", 0.0969, 0.2048, 0.0495], ["C", "8f", 0.1264, 0.3349, 0.85], ["C", "8f", 0.1433, 0.479, 0.5022], ["C", "8f", 0.1601, 0.3915, 0.3987], ["H", "8f", 0.0102, 0.1625, 0.026], ["H", "8f", 0.152, 0.091, 0.0425], ["H", "8f", 0.1438, 0.4368, 0.5938], ["H", "8f", 0.1089, 0.2575, 0.1404], ["H", "8f", 0.1791, 0.2518, 0.3877], ["N", "8f", 0.1224, 0.3469, 0.9702], ["N", "8f", 0.1489, 0.4924, 0.8045], ["Se", "8f", 0.1003, 0.1233, 0.7606]], "relaxed_in": "r²SCAN+rVV10", "starting_structure": "a measured one from the Crystallography Open Database"}, "values": {"electron_mass_mₑ": 2.8, "electron_masses_by_direction_mₑ": {"at 11° from [101]": 1.1, "at 15° from [10−1]": 13, "along b": 14}, "electron_density_of_states_mass_mₑ": 5.4, "effective_density_of_conduction_states_at_300_K_per_cm3": 3.1e+20, "conduction_bottom_at": "Γ", "distance_to_the_next_conduction_band_eV": 0.0, "hole_mass_mₑ": 1.4, "hole_masses_by_direction_mₑ": {"at 5° from [101]": 0.82, "along b": 2.0, "at 9° from [10−1]": 2.8}, "hole_density_of_states_mass_mₑ": 1.6, "effective_density_of_valence_states_at_300_K_per_cm3": 4.9e+19, "valence_top_at": "Γ", "distance_to_the_next_valence_band_eV": 0.22}, "ground_state": {"method": "r²SCAN+rVV10", "program": "dft", "energy_above_hull_meV_per_atom": 223, "magnetic_order": "none"}, "notes_on_the_results": {"notes": ["The remaining notes are on the crystal's structure and ground state.", "Its volume ends 6% smaller than in the measured structure from which it began. The calculation leaves out thermal and zero-point expansion."]}, "run_times": {"this_property": ["r²SCAN+rVV10 single point with band energies, 6 runs (48 atoms, 18 k-points): from 14 s (bands at 34 k-points) to 48 s (bands at 320 k-points) on 16 vCPUs (AMD EPYC), summing to 3.1 min.", "BoltzTraP2, band interpolation and Boltzmann transport (48 atoms, 4 bands, 583 irreducible k-points): 15 s on 4 vCPUs (AMD EPYC).", "Together these used 51 vCPU-minutes."]}}